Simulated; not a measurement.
{"formula": "Ca2PdZn16", "space_group": "R3m", "property": "orbital make-up of the electronic states", "method": {"name": "r²SCAN, with Löwdin's projections of the states", "program": "our DFT code", "known_error": "In our tests on 61 crystals, our DFT code and VASP agreed within 0.05 eV on a centre and 1 point on a share nine times in ten, but another choice of orbitals often changes a share by 10 to 60% of itself, and typically moves a centre by 0.1 eV, or by 0.3 for an early metal's d and 0.7 for a metal's p."}, "notes": ["Our DFT code projects the states on free atoms' orbitals, made orthogonal by Löwdin's method, and our own script averages over energy, so counts and shares are approximate.", "A shell's centre is the mean energy of the middle 80% of its filled states, over all its element's atoms, and its marks are the means around their 10% and 90% points. Its count includes its share of the bonds, so a formally empty shell has one too.", "In our tests against measurement (in arXiv:1505.05245 and arXiv:2007.11150), r²SCAN put the d states of Zn and Cd 1.6 to 3.2 eV too high.", "Energies are from the Fermi level, and states are counted down to −12 eV, or −17 for Zn 3d. A shell may have gaps between its marks, so its centre is a mean and needn't be a level. Weight in a distant band can pull a mark far out, and the centre too.", "Densities of states are of both spins, and are converged to about 5%, except beside narrow peaks and in dips. Those at the Fermi level are averaged over about 0.1 eV, so beside a steep edge they take in its tail.", "The empty d shell of Ca is projected on for the shares, and not for the counts.", "The d shell of Ca is wide enough to take in part of the neighbours' states, so its weight at the Fermi level can be too high."], "caution": "Some of these results are doubtful; see the notes after them.", "structure": {"cell": {"a": 8.947, "c": 12.966}, "sites": [["Ca", "3a", 0, 0, 0], ["Ca", "3a", 0, 0, 0.322], ["Pd", "3a", 0, 0, 0.5612], ["Zn", "3a", 0, 0, 0.762], ["Zn", "9b", 0.1653, 0.8347, 0.1456], ["Zn", "9b", 0.1654, 0.8346, 0.4913], ["Zn", "9b", 0.1698, 0.8302, 0.839], ["Zn", "18c", -0.0001, 0.2922, 0.6577]], "relaxed_in": "r²SCAN", "starting_structure": "a guess, made by putting other elements into another crystal's structure, and relaxing or resizing it with learned potentials"}, "values": {"filled_shells": {"Pd 4d": {"electrons_per_atom": 9.6, "centre_eV": -3.19, "lower_mark_eV": -5.0, "upper_mark_eV": -2.0}, "Zn 3d": {"electrons_per_atom": 10.0, "centre_eV": -7.73, "lower_mark_eV": -8.4, "upper_mark_eV": -7.2}}, "states_at_the_fermi_level_per_eV_per_atom": 0.3, "mean_states_per_eV_per_atom_in_ranges_from_the_fermi_level": {"−1.5 to 0 eV": 0.32, "−0.3 to 0 eV": 0.33, "0 to 0.3 eV": 0.31, "0 to 1.5 eV": 0.24}, "shares_at_the_fermi_level_percent": {"Ca 3d": 22, "Pd 4d": 3, "Zn 3d": 2, "the rest": 73}, "states_at_the_fermi_level_per_eV_per_atom_of_its_element": {"Ca 3d": 0.63, "Pd 4d": 0.18, "Zn 3d": 0.008}}, "ground_state": {"method": "r²SCAN", "program": "our DFT code", "energy_above_hull_meV_per_atom": 9, "magnetic_order": "none"}, "notes_on_the_results": {"notes": ["Within 1.5 eV of the Fermi level the density of states, per eV and atom and averaged over about 0.1 eV, is highest (0.37) at −1.20 eV. Within 1.5 eV of the Fermi level it is lowest (0.18) at +1.00 eV.", "The rest of the states lies in shells that aren't named, such as most elements' outer s, or in no orbital, as between the atoms. At the Fermi level it is so large that the named shells are a poor description. Most metals' empty p shells aren't projected on, so their neighbours' counts and shares take in part of that weight."]}, "run_times": {"this_property": ["Our DFT code, r²SCAN single point with density of states, 2 runs (19 atoms, 6×6×6 k-mesh, 10×10×10 k-mesh for the density of states): 75 to 84 s each on 16 vCPUs (AMD EPYC).", "Of these, the runs added for the analysis of the shells (methods run: r²SCAN) used 22 vCPU-minutes.", "Of these, the runs added for the analysis of the Fermi level (methods run: r²SCAN) used 20 vCPU-minutes.", "A calculation may also rest on runs that weren't added for it."]}}